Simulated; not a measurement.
{"formula": "RbYP2O7", "space_group": "P2_1/c", "property": "band gap", "method": {"name": "HSE06, without phonons or spin–orbit coupling, but for the values that name the coupling", "program": "dft"}, "notes": ["Coordinates of k are in the reciprocal axes of the conventional cell."], "structure": {"cell": {"a": 7.723, "b": 10.994, "c": 8.703, "beta": 105.52}, "sites": [["Rb", "4e", 0.188, 0.1775, 0.0623], ["Y", "4e", 0.2332, 0.5963, 0.2512], ["P", "4e", 0.1294, 0.6018, 0.815], ["P", "4e", 0.4372, 0.639, 0.687], ["O", "4e", 0.0098, 0.5043, 0.7155], ["O", "4e", 0.0755, 0.7283, 0.7473], ["O", "4e", 0.138, 0.5931, 0.9894], ["O", "4e", 0.3301, 0.5737, 0.8014], ["O", "4e", 0.332, 0.6104, 0.5175], ["O", "4e", 0.3776, 0.0813, 0.7667], ["O", "4e", 0.4492, 0.7264, 0.2279]], "relaxed_in": "r²SCAN", "starting_structure": "a measured one from the Crystallography Open Database"}, "values": {"band_gap_eV": 6.87, "gap_type": "indirect", "valence_top_at": "zone-boundary point k = (0.5, 0, 0)", "conduction_bottom_at": "Γ", "least_direct_gap_eV": 6.92, "least_direct_gap_at": "Γ", "band_gap_with_spin_orbit_eV": 6.87}, "ground_state": {"method": "r²SCAN", "program": "dft", "energy_above_hull_meV_per_atom": 0, "band_gap_eV": 5.8, "magnetic_order": "none"}, "notes_on_the_results": {"notes": ["Spin–orbit coupling doesn't change the gap in r²SCAN on this structure, and so is taken not to change HSE06's."], "on_the_method": {"known_error": "In our tests on 19 crystals other than halides to which it gave over 6 eV, HSE06 missed the measured gap, mostly an edge of absorption, by 0.65 eV on average, and was usually too narrow."}}, "run_times": {"this_property": ["HSE06 single point with band energies (44 atoms, 8 k-points, bands at 4 k-points): 31 s on 32 vCPUs (AMD EPYC).", "r²SCAN+SOC single point with band energies (44 atoms, 16 k-points, with a search for the band edges over many further k-points): 46 s on 16 vCPUs (AMD EPYC).", "Together these used 29 vCPU-minutes.", "Of these, the runs added for a study of the band edges with spin–orbit coupling (methods run: r²SCAN+SOC) used 12 vCPU-minutes.", "A calculation may also rest on runs that weren't added for it."]}}